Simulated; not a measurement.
{"formula": "SrYScTe4", "space_group": "P2/m", "property": "Seebeck coefficient against doping and temperature", "of": {"carriers": "holes"}, "method": {"name": "Boltzmann equation at a constant relaxation time, on r²SCAN's bands with spin–orbit coupling and without rVV10", "program": "The DFT code and BoltzTraP2 26.3.1", "known_error": "In our tests on 18 doped crystals with gaps under 1 eV in r²SCAN, it missed 76 measured coefficients by 24 μV/K in the median, and nine in ten by under 100."}, "notes": ["BoltzTraP2 interpolated the bands from 342 k-points that symmetry leaves distinct, and misses further points near the edges by about 1 meV.", "The undoped values hang on the gap, and the coefficient above all on the assumption that electrons and holes have the same relaxation time. At 300 K they hold only for a perfect crystal, since a real one's defects can outnumber so few carriers.", "Each mass is that of one parabolic band with as many holes and the same conductivity or Seebeck coefficient. Those are of the holes alone, and count the undoped crystal's own among them.", "The values without an axis are for grains of all orientations side by side. In so low a symmetry the axes are the conductivity's principal ones, which are found anew at each doping and temperature.", "While one sign of carrier conducts, the coefficient depends on how the relaxation time changes with energy, and not on its length. The second set of values has scattering in proportion to the density of states, which in doped crystals missed measurements by more, nearly always falling short, and sometimes had the wrong sign.", "Doping only moves the Fermi level in the static crystal's bands, which is crude at 10²¹ per cm³. Phonon drag and polarons are left out, and whether the crystal can be so doped or so heated isn't calculated.", "The remaining notes are on the crystal's structure and ground state.", "Without spin–orbit coupling, a narrow gap in r²SCAN+rVV10 of a compound of Sb, Te, Hg or Tl can be too wide as well as too narrow.", "With spin–orbit coupling a gap in r²SCAN+rVV10 is usually too narrow, so it needn't be nearer the real one than the gap without."], "caution": "Some of these results are doubtful; see the notes after them.", "values": {"net_doping_per_cm3": [1e+18, 1e+19, 1e+20, 1e+21], "seebeck_coefficient_microvolt_per_K": {"300 K": [355, 173, 61, 21], "600 K": [264, 268, 123, 42], "900 K": [42, 212, 172, 62]}, "seebeck_coefficient_with_scattering_by_density_of_states_microvolt_per_K": {"300 K": [292, 116, 9, 0], "600 K": [306, 192, 42, 0], "900 K": [174, 200, 80, 2]}, "seebeck_coefficient_by_axis_microvolt_per_K": {"best conducting": {"300 K": [356, 173, 59, 22], "600 K": [357, 268, 118, 46], "900 K": [-1, 266, 165, 70]}, "second": {"300 K": [356, 174, 64, 17], "600 K": [227, 270, 127, 34], "900 K": [147, 193, 177, 50]}, "third": {"300 K": [350, 168, 57, 30], "600 K": [57, 258, 130, 56], "900 K": [-91, 74, 187, 76]}}, "conductivity_over_relaxation_time_1e18_per_ohm_m_s": {"300 K": [0.092, 0.87, 6.4, 34], "600 K": [0.12, 0.74, 5.9, 33], "900 K": [0.6, 0.86, 5.3, 31]}, "conductivity_over_relaxation_time_by_axis_1e18_per_ohm_m_s": {"best conducting": {"300 K": [0.14, 1.3, 9.4, 46], "600 K": [0.16, 1.1, 8.5, 45], "900 K": [0.84, 1.1, 7.4, 43]}, "second": {"300 K": [0.11, 1.1, 8.2, 43], "600 K": [0.16, 0.93, 7.6, 41], "900 K": [0.68, 1.1, 6.9, 38]}, "third": {"300 K": [0.026, 0.24, 1.6, 13], "600 K": [0.044, 0.2, 1.5, 12], "900 K": [0.27, 0.29, 1.5, 12]}}, "undoped_seebeck_coefficient_microvolt_per_K": {"300 K": 142, "600 K": 47, "900 K": 11}, "undoped_seebeck_coefficient_with_scattering_by_density_of_states_microvolt_per_K": {"300 K": 478, "600 K": 248, "900 K": 163}, "undoped_seebeck_coefficient_by_axis_microvolt_per_K": {"best conducting": {"300 K": 30, "600 K": -19, "900 K": -33}, "second": {"300 K": 325, "600 K": 170, "900 K": 110}, "third": {"300 K": 13, "600 K": -58, "900 K": -94}}, "undoped_conductivity_over_relaxation_time_1e18_per_ohm_m_s": {"300 K": 0.00078, "600 K": 0.092, "900 K": 0.59}, "undoped_conductivity_over_relaxation_time_by_axis_1e18_per_ohm_m_s": {"best conducting": {"300 K": 0.0011, "600 K": 0.13, "900 K": 0.84}, "second": {"300 K": 0.0009, "600 K": 0.1, "900 K": 0.66}, "third": {"300 K": 0.00035, "600 K": 0.042, "900 K": 0.27}}, "undoped_carriers_of_each_sign_per_cm3": {"300 K": 5100000000000000.0, "600 K": 7.2e+17, "900 K": 5.4e+18}, "fermi_level_below_the_valence_band_top_eV": {"300 K": [-0.04, 0.03, 0.18, 0.49], "600 K": [-0.13, -0.02, 0.15, 0.48], "900 K": [-0.14, -0.08, 0.11, 0.47]}, "conductivity_mass_in_electron_masses": {"300 K": [0.31, 0.32, 0.44, 0.83], "600 K": [0.37, 0.38, 0.48, 0.86], "900 K": [0.46, 0.46, 0.54, 0.91]}, "seebeck_mass_in_electron_masses": {"300 K": [0.34, 0.35, 0.45, 0.7], "600 K": [0.39, 0.4, 0.5, 0.71], "900 K": [0.47, 0.48, 0.55, 0.7]}, "highest_power_factor_over_relaxation_time_1e10_W_per_m_K2_s": {"300 K": 2.8, "600 K": 9.4, "900 K": 17}, "doping_at_that_power_factor_per_cm3": {"300 K": 3e+20, "600 K": 3e+20, "900 K": 3e+20}, "seebeck_coefficient_at_that_power_factor_microvolt_per_K": {"300 K": 46, "600 K": 88, "900 K": 122}, "with_a_coefficient_of_at_least_100_microvolt_per_K": {"highest_power_factor_over_relaxation_time_1e10_W_per_m_K2_s": {"300 K": 2.7, "600 K": 9.3}, "doping_at_that_power_factor_per_cm3": {"300 K": 2e+19, "600 K": 2e+20}, "seebeck_coefficient_at_that_power_factor_microvolt_per_K": {"300 K": 130, "600 K": 101}}, "gap_of_these_bands_eV": 0.39}, "structure": {"cell": {"a": 7.324, "b": 4.351, "c": 7.895, "beta": 107.87}, "sites": [["Sr", "1a", 0, 0, 0], ["Y", "1f", 0, 0.5, 0.5], ["Sc", "1g", 0.5, 0, 0.5], ["Te", "2m", 0.2576, 0, 0.729], ["Te", "2n", 0.2764, 0.5, 0.2731]], "relaxed_in": "r²SCAN+rVV10", "starting_structure": "a calculated one, made by putting other elements into a structure from the Materials Project or the Crystallography Open Database and relaxing it with the learned potential PET-OMat"}, "ground_state": {"method": "r²SCAN+rVV10", "program": "dft", "energy_above_hull_meV_per_atom": 36, "magnetic_order": "none"}, "notes_on_the_results": {"notes": ["The undoped crystal's own electrons and holes change the coefficient by 10 μV/K or more up to 10¹⁸ per cm³ at 600 K and up to 10¹⁹ at 900 K, and the second set's often at heavier doping and lower temperature too. Those values hang on the gap, and on giving electrons and holes the same relaxation time. r²SCAN usually makes a gap too narrow. HSE06 gives these bands a gap of 0.73 eV.", "The bands have a gap of 0.39 eV, against a gap of 0.64 eV without spin–orbit coupling.", "Within 0.3 eV of their top, the valence bands have maxima at Γ (one valley) and at Γ (one valley, 0.24 eV lower).", "The highest power factor is sought among the dopings of 10¹⁷ to 10²¹ per cm³ that give the coefficient the carriers' own sign, and leave the Fermi level within 0.5 eV of the gap. At 300 and 600 K its coefficient is under 100 μV/K in size, so the carriers' own conduction of heat would leave a poor thermoelectric."]}, "run_times": {"this_property": ["r²SCAN single point, 2 runs (7 atoms): 6 s (36 k-points) and 13 s (168 k-points) on 4 vCPUs (AMD EPYC).", "r²SCAN single point with band energies (7 atoms, 100 k-points, bands at 144 k-points): 37 s on 16 vCPUs (Intel Xeon).", "r²SCAN single point with band energies (7 atoms, 100 k-points, bands at 15 k-points): 15 s on 4 vCPUs (AMD EPYC).", "r²SCAN+SOC single point with band energies, 4 runs (7 atoms, 80 k-points): from 8 s (bands at 13 k-points) to 79 s (bands at 178 k-points) on 16 vCPUs, summing to 3.1 min.", "BoltzTraP2, band interpolation and Boltzmann transport (7 atoms, 6 bands, 342 irreducible k-points): 12 s on 4 vCPUs (Intel Xeon).", "BoltzTraP2, band interpolation and search for valleys (7 atoms, 6 bands, 342 irreducible k-points): 10 s on 4 vCPUs (Intel Xeon).", "Together these used 63 vCPU-minutes."]}}